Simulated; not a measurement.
{"series": "Scattering at one chosen face of each conductor, with a thin quenched layer of TaN", "what_changes": "the conductor, and with it the face", "about": "These values are gathered from the members' own records, and the series may have further members that aren't given here. A pair of members is compared in the methods that have both. The methods disagree on it if two put it in opposite orders, each by more than any stated margin, and it's otherwise too close to tell if one is within that margin. Signs are counted likewise. A percentage is null where the mean size is within the margin. Agreement between methods doesn't show that they're right.", "quantities": [{"quantity": "drift_lost", "methods_and_checks": ["Plane-wave PAW DFT in the DFT code gave the probabilities with which the face reflects each Bloch state at the Fermi level of a half-infinite crystal into each other one. Boltzmann's equation then gave what that costs a current along the face, with the crystal's own band velocities and one mean free path for all states. Nothing is fitted. Structures were relaxed in r²SCAN (with rVV10 under a sheet), in cells about 1 nm wide, but for steps and ordered layers. A learned potential first relaxed any defects and roughness, and annealed or melted any cover that was laid at random, which may have ordered. All methods share those structures. Faces and their endings were chosen by their geometry, and not by their energies. drift_lost is 0 for a face that keeps every electron's velocity along it, and 1 for a diffuse one, and it passes 1 where electrons are turned back. One minus it is the specularity that gives a thick film the same resistivity under Fuchs' boundary condition on this crystal's own Fermi surface. That isn't the one that the free-electron formula would fit, nor the share that keeps its wavevector. The added resistivity times the thickness is for one such face on a film that is much thicker than the mean free path, and doesn't depend on that path. Both are means over the current's directions in the face, unless one is named. A point defect's cross-section is the rise in drift_lost over the flat bare face's, times the area for each defect. The atoms are frozen. Left out are roughness on scales beyond the cell, any conduction by surface states or by a covering layer itself, collisions while an electron lingers at the face, and a thin film's own quantised bands. This method missed its lab check. The main method differed from 14 measured rises in resistivity of thin single-crystal films, of 6 elemental metals, by a factor of 1.8 on average (all too low), with a guessed roughness or cover and the other face diffuse. In the one magnet it was over fourfold too low. It differed from 12 measured effects of covering or roughening a face by a factor of 2.0 on average, and on differences between one metal's covers did hardly better than predicting none. Nearly all of those measurements are from one laboratory. No compound has a firm check. Earlier calculations of scattering at faces missed too. For adsorbates in eight small cells, a cutoff of 570 eV, a thicker slab and a denser self-consistent mesh each moved drift_lost by at most 1.5%, four times the summed k-points by at most 3% (but one bare face's by 7%), and a deeper and finer relaxation by at most 6%. Cells 1.5 times as wide moved it by at most 3% for four rough faces and by +13% for an oxidised one, and raised four lone adsorbates' cross-sections by 0 to 23%. A smearing of 0.2 eV can itself change a face's reflections. Quantum wave packets, in tight-binding models fitted to DFT, were run on wide unrelaxed films 4 to 10 nm thick, with a lifetime of 15 fs. Their rise over the bulk's resistivity was the following multiple of this model's for the same finite film: 1.07 to 1.4 for rough Cu(111) and Cu(100), 1.4 to 1.6 for rough Rh(111), 1.6 to 2.4 for rough Mo(100), 0.8 to 0.9 for flat Cu(111), 1.2 to 1.3 for flat Rh(111), and 1.6 to 1.9 for flat Mo(100). On flat Cu(100) they gave a rise of 2 to 4%, where this model gives under 0.5%."], "members": [{"member": "Cu(111)"}, {"member": "Al(111)", "note": "Its two samples' drift_lost differs by 0.08.", "r²SCAN": 0.947, "PBEsol": 0.959, "LAK": 0.942}, {"member": "Co(0001)"}, {"member": "CoAl(110)"}, {"member": "CoSi2(111), ending in Si that lies 0.77 Å above the next layer, of Co", "note": "Its two samples' drift_lost differs by 0.05.", "r²SCAN": 0.74, "PBEsol": 0.761, "LAK": 0.722}, {"member": "CuAl2(110), ending in Al that lies 1.35 Å above the next layer, of Al (cut 1)", "r²SCAN": 0.825, "PBEsol": 0.82, "LAK": 0.821}, {"member": "Ir(111)", "note": "Sample 1 of the layer is at least partly crystalline: in its most ordered slice of 16 heavy atoms, the strongest Bragg peak off the normal is 0.87 of the way from that of random places to a lattice's. Its two samples' drift_lost differs by 0.11.", "r²SCAN": 0.749, "PBEsol": 0.763, "LAK": 0.744, "PBEsol+SOC": 0.76}, {"member": "IrAl(110)", "note": "Sample 1 of the layer is at least partly crystalline: in its most ordered slice of 16 heavy atoms, the strongest Bragg peak off the normal is 0.93 of the way from that of random places to a lattice's. Sample 2 of the layer is at least partly crystalline: in its most ordered slice of 16 heavy atoms, the strongest Bragg peak off the normal is 0.81 of the way from that of random places to a lattice's. Its two samples' drift_lost differs by 0.11. Its own record has a further doubt."}, {"member": "Mo(110)", "note": "Its two samples' drift_lost differs by 0.07.", "r²SCAN": 0.745, "PBEsol": 0.764, "LAK": 0.738}, {"member": "NiAl(110)", "note": "Its two samples' drift_lost differs by 0.08.", "r²SCAN": 1.022, "PBEsol": 1.014, "LAK": 1.014}, {"member": "NiSi(010)", "note": "Its two samples' drift_lost differs by 0.17.", "r²SCAN": 0.917, "PBEsol": 0.919, "LAK": 0.907}, {"member": "NiSi2(111), ending in Si that lies 0.78 Å above the next layer, of Ni", "r²SCAN": 0.792, "PBEsol": 0.81, "LAK": 0.802}, {"member": "Rh(111)", "note": "Sample 2 of the layer is at least partly crystalline: in its most ordered slice of 16 heavy atoms, the strongest Bragg peak off the normal is 0.91 of the way from that of random places to a lattice's.", "r²SCAN": 0.844, "PBEsol": 0.846, "LAK": 0.859}, {"member": "RhAl(110)", "note": "Sample 1 of the layer is at least partly crystalline: in its most ordered slice of 16 heavy atoms, the strongest Bragg peak off the normal is 0.88 of the way from that of random places to a lattice's. Sample 2 of the layer is at least partly crystalline: in its most ordered slice of 16 heavy atoms, the strongest Bragg peak off the normal is 0.82 of the way from that of random places to a lattice's. Its two samples' drift_lost differs by 0.07. Its own record has a further doubt."}, {"member": "Ru(0001)", "note": "Its two samples' drift_lost differs by 0.07.", "r²SCAN": 0.756, "PBEsol": 0.759, "LAK": 0.752}, {"member": "RuAl(110)", "note": "Sample 1 of the layer is at least partly crystalline: in its most ordered slice of 16 heavy atoms, the strongest Bragg peak off the normal is 0.95 of the way from that of random places to a lattice's. Sample 2 of the layer is at least partly crystalline: in its most ordered slice of 16 heavy atoms, the strongest Bragg peak off the normal is 0.96 of the way from that of random places to a lattice's. Its two samples' drift_lost differs by 0.09.", "r²SCAN": 0.651, "PBEsol": 0.666, "LAK": 0.661}, {"member": "TiSi2(001)", "note": "In this cell the flat bare face is reconstructed, with its outermost atoms 0.16 Å rms off the crystal's period. It may differ in another cell or when warm. Its two samples' drift_lost differs by 0.06.", "r²SCAN": 0.814, "PBEsol": 0.809, "LAK": 0.818}, {"member": "W(110)", "r²SCAN": 0.654, "PBEsol": 0.686, "LAK": 0.635, "PBEsol+SOC": 0.7}]}, {"quantity": "one face's added resistivity times the film's thickness, in µΩ cm nm", "methods_and_checks": ["Plane-wave PAW DFT in the DFT code gave the probabilities with which the face reflects each Bloch state at the Fermi level of a half-infinite crystal into each other one. Boltzmann's equation then gave what that costs a current along the face, with the crystal's own band velocities and one mean free path for all states. Nothing is fitted. Structures were relaxed in r²SCAN (with rVV10 under a sheet), in cells about 1 nm wide, but for steps and ordered layers. A learned potential first relaxed any defects and roughness, and annealed or melted any cover that was laid at random, which may have ordered. All methods share those structures. Faces and their endings were chosen by their geometry, and not by their energies. drift_lost is 0 for a face that keeps every electron's velocity along it, and 1 for a diffuse one, and it passes 1 where electrons are turned back. One minus it is the specularity that gives a thick film the same resistivity under Fuchs' boundary condition on this crystal's own Fermi surface. That isn't the one that the free-electron formula would fit, nor the share that keeps its wavevector. The added resistivity times the thickness is for one such face on a film that is much thicker than the mean free path, and doesn't depend on that path. Both are means over the current's directions in the face, unless one is named. A point defect's cross-section is the rise in drift_lost over the flat bare face's, times the area for each defect. The atoms are frozen. Left out are roughness on scales beyond the cell, any conduction by surface states or by a covering layer itself, collisions while an electron lingers at the face, and a thin film's own quantised bands. This method missed its lab check. The main method differed from 14 measured rises in resistivity of thin single-crystal films, of 6 elemental metals, by a factor of 1.8 on average (all too low), with a guessed roughness or cover and the other face diffuse. In the one magnet it was over fourfold too low. It differed from 12 measured effects of covering or roughening a face by a factor of 2.0 on average, and on differences between one metal's covers did hardly better than predicting none. Nearly all of those measurements are from one laboratory. No compound has a firm check. Earlier calculations of scattering at faces missed too. For adsorbates in eight small cells, a cutoff of 570 eV, a thicker slab and a denser self-consistent mesh each moved drift_lost by at most 1.5%, four times the summed k-points by at most 3% (but one bare face's by 7%), and a deeper and finer relaxation by at most 6%. Cells 1.5 times as wide moved it by at most 3% for four rough faces and by +13% for an oxidised one, and raised four lone adsorbates' cross-sections by 0 to 23%. A smearing of 0.2 eV can itself change a face's reflections. Quantum wave packets, in tight-binding models fitted to DFT, were run on wide unrelaxed films 4 to 10 nm thick, with a lifetime of 15 fs. Their rise over the bulk's resistivity was the following multiple of this model's for the same finite film: 1.07 to 1.4 for rough Cu(111) and Cu(100), 1.4 to 1.6 for rough Rh(111), 1.6 to 2.4 for rough Mo(100), 0.8 to 0.9 for flat Cu(111), 1.2 to 1.3 for flat Rh(111), and 1.6 to 1.9 for flat Mo(100). On flat Cu(100) they gave a rise of 2 to 4%, where this model gives under 0.5%."], "members": [{"member": "Cu(111)"}, {"member": "Al(111)", "note": "Its two samples' drift_lost differs by 0.08.", "r²SCAN": 8.97, "PBEsol": 8.56, "LAK": 9.1}, {"member": "Co(0001)"}, {"member": "CoAl(110)"}, {"member": "CoSi2(111), ending in Si that lies 0.77 Å above the next layer, of Co", "note": "Its two samples' drift_lost differs by 0.05.", "r²SCAN": 13.98, "PBEsol": 14.14, "LAK": 13.76}, {"member": "CuAl2(110), ending in Al that lies 1.35 Å above the next layer, of Al (cut 1)", "r²SCAN": 10.8, "PBEsol": 10.24, "LAK": 11.04}, {"member": "Ir(111)", "note": "Sample 1 of the layer is at least partly crystalline: in its most ordered slice of 16 heavy atoms, the strongest Bragg peak off the normal is 0.87 of the way from that of random places to a lattice's. Its two samples' drift_lost differs by 0.11.", "r²SCAN": 4.39, "PBEsol": 4.48, "LAK": 4.41, "PBEsol+SOC": 4.74}, {"member": "IrAl(110)", "note": "Sample 1 of the layer is at least partly crystalline: in its most ordered slice of 16 heavy atoms, the strongest Bragg peak off the normal is 0.93 of the way from that of random places to a lattice's. Sample 2 of the layer is at least partly crystalline: in its most ordered slice of 16 heavy atoms, the strongest Bragg peak off the normal is 0.81 of the way from that of random places to a lattice's. Its two samples' drift_lost differs by 0.11. Its own record has a further doubt."}, {"member": "Mo(110)", "note": "Its two samples' drift_lost differs by 0.07.", "r²SCAN": 7.85, "PBEsol": 7.83, "LAK": 8.03}, {"member": "NiAl(110)", "note": "Its two samples' drift_lost differs by 0.08.", "r²SCAN": 14.14, "PBEsol": 13.96, "LAK": 14.11}, {"member": "NiSi(010)", "note": "Its two samples' drift_lost differs by 0.17.", "r²SCAN": 19.89, "PBEsol": 19.98, "LAK": 19.73}, {"member": "NiSi2(111), ending in Si that lies 0.78 Å above the next layer, of Ni", "r²SCAN": 24.03, "PBEsol": 22.94, "LAK": 25.11}, {"member": "Rh(111)", "note": "Sample 2 of the layer is at least partly crystalline: in its most ordered slice of 16 heavy atoms, the strongest Bragg peak off the normal is 0.91 of the way from that of random places to a lattice's.", "r²SCAN": 4.38, "PBEsol": 4.42, "LAK": 4.45}, {"member": "RhAl(110)", "note": "Sample 1 of the layer is at least partly crystalline: in its most ordered slice of 16 heavy atoms, the strongest Bragg peak off the normal is 0.88 of the way from that of random places to a lattice's. Sample 2 of the layer is at least partly crystalline: in its most ordered slice of 16 heavy atoms, the strongest Bragg peak off the normal is 0.82 of the way from that of random places to a lattice's. Its two samples' drift_lost differs by 0.07. Its own record has a further doubt."}, {"member": "Ru(0001)", "note": "Its two samples' drift_lost differs by 0.07.", "r²SCAN": 5.4, "PBEsol": 5.45, "LAK": 5.39}, {"member": "RuAl(110)", "note": "Sample 1 of the layer is at least partly crystalline: in its most ordered slice of 16 heavy atoms, the strongest Bragg peak off the normal is 0.95 of the way from that of random places to a lattice's. Sample 2 of the layer is at least partly crystalline: in its most ordered slice of 16 heavy atoms, the strongest Bragg peak off the normal is 0.96 of the way from that of random places to a lattice's. Its two samples' drift_lost differs by 0.09.", "r²SCAN": 7.11, "PBEsol": 7.24, "LAK": 7.23}, {"member": "TiSi2(001)", "note": "In this cell the flat bare face is reconstructed, with its outermost atoms 0.16 Å rms off the crystal's period. It may differ in another cell or when warm. Its two samples' drift_lost differs by 0.06.", "r²SCAN": 13.37, "PBEsol": 13.34, "LAK": 13.39}, {"member": "W(110)", "r²SCAN": 9.51, "PBEsol": 9.22, "LAK": 10.36, "PBEsol+SOC": 11.04}]}]}